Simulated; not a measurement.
{"formula": "MgAg4Sn", "space_group": "C2/m", "property": "plasma frequency and Fermi velocity", "method": {"name": "r²SCAN", "program": "The DFT code and BoltzTraP2 26.3.1", "known_error": "In our tests on 28 metals, its plasma frequencies missed the measured ones by 13% in the median and were mostly too high, most of all in the magnets Fe and FeSn, at 1.7 and 2.6 times the measured."}, "notes": ["BoltzTraP2 interpolated the bands from 518 irreducible k-points. The sums over the Fermi surface are at 300 K, without spin–orbit coupling. The plasma frequency is Drude's, unscreened. All electrons are taken to have one mean free path λ, which isn't calculated. Correlations that make electrons heavier are left out.", "The remaining notes are on the crystal's structure and ground state.", "r²SCAN puts grey tin, the reference for Sn, about 0.1 eV per atom too far below white tin, the metal (against the real difference in Mehl et al., arXiv:2010.07168). So a metal's formation energy can be about 0.1 eV too high for each Sn atom, as our fit to measured intermetallics also finds, with a wide scatter. That changes its energy above the hull only where elemental Sn is a competing phase."], "structure": {"cell": {"a": 9.244, "b": 4.141, "c": 6.076, "beta": 106.95}, "sites": [["Mg", "2a", 0, 0, 0], ["Ag", "4i", 0.3312, 0, 0.6752], ["Ag", "4i", 0.3341, 0, 0.1551], ["Sn", "2c", 0, 0, 0.5]], "relaxed_in": "r²SCAN", "starting_structure": "a calculated one from the Alexandria database"}, "values": {"plasma_frequency_eV": 6.37, "rms_fermi_velocity_1e5_m_per_s": 10.8, "resistivity_times_mean_free_path_1e-16_ohm_m2": 13.7, "lowest_plasma_frequency_eV": 5.93, "highest_plasma_frequency_eV": 6.71, "resistivity_times_mean_free_path_along_best_axis_1e-16_ohm_m2": 12.8, "resistivity_times_mean_free_path_along_worst_axis_1e-16_ohm_m2": 15.0}, "ground_state": {"method": "r²SCAN", "program": "dft", "energy_above_hull_meV_per_atom": 29, "magnetic_order": "none"}, "notes_on_the_results": {"notes": ["The plasma frequency is 6.71 eV along b, 6.44 at 2° from the normal to the ab plane and 5.93 at 2° from a, with a root mean square of 6.37. On their own k-mesh, these sums have 0.25 states per eV and atom at the Fermi level.", "The resistivity times λ is 12.8 × 10⁻¹⁶ Ω m² along b, 13.5 at 2° from c and 15.0 at 2° from the normal to the bc plane, with a harmonic mean of 13.7."]}, "run_times": {"this_property": ["r²SCAN single point with band energies, 3 runs (6 atoms, 450 k-points): from 6 s (bands at 320 k-points) to 10 s (bands at 518 k-points) on 16 vCPUs (AMD EPYC), summing to 24 s.", "BoltzTraP2, band interpolation and Boltzmann transport, 2 runs (6 atoms, 4 bands): 12 s (216 irreducible k-points) and 12 s (518 irreducible k-points) on 4 vCPUs (AMD EPYC).", "Together these used 8.0 vCPU-minutes."]}}